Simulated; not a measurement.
{"material": "amorphous SiO₂/largely crystalline HfO₂ with an oxide layer of Hg, at 10.9×10¹⁴ cations/cm²", "family": "thinner and thicker dipole layers between amorphous silica and largely crystalline hafnia", "design": {"dopant": "Hg", "codopant": null, "share": 50, "cations": 12}, "added_cations_1e14_per_cm2": {"Hg": 10.88}, "method": "Learned potentials made this structure. NEP89 quenched the two films, and PET-MAD relaxed them, and then, with every mass set to 25 u, melted the middle of the stack at 5000 K, held it at 3200 K for 4.5 ps, cooled it to 1400 K in 9 ps and then to 100 K, and relaxed it. r²SCAN at 500 eV (PAW, Γ point, dipole correction) then relaxed it for up to 12 steps, towards 0.12 eV/Å. Atoms tagged 0 stayed where the potentials put them, and those tagged 2 moved as one body. The undoped stacks' and crystalline oxides' values were calculated beforehand in the DFT code, with the same PAW files. A threshold shift is the vacuum step of a blank, which is the same stack with a layer of HfO₂, less this stack's. The blank's layer has as many cations as this one. What HSE06 adds to the blank is taken from a blank with eight. No cell was tested for whether bonds still join the silica to the hafnia.", "check_against_measurements": "At this dose the method failed its check. With La, Al and Y, mean shifts from the blank were 0.37 V off, where predicting no shift gives 0.29, though the three came out in the measured order. From the stack with no layer, which wasn't the check's zero, they were 0.20 V off. The measured values were interpolated or scaled from other doses, and the other elements and quantities are unchecked at this one. No measured shift was compared for Hg.", "limits": "There is no silicon channel, gate metal or fixed charge, and the layer was put at the interface by hand. The potentials have no explicit long-range electrostatics. PET-MAD's energies favour large dipoles more than r²SCAN's do, so it probably exaggerates differences between layers. The slab's free faces can set its gap. The melt's height is fixed by an assumed volume for each oxide, which the added thickness mostly repeats.", "note": "This is one small glass. Its step scatters from glass to glass by 0.6 to 1.2 V, depending on the layer, so only the mean of many is a prediction. A state's shares are as the DFT code divides it among the atoms, and another division would give other shares.", "zero_of_the_shifts": "The blank only adds HfO₂ to HfO₂, which should shift nothing, yet its vacuum step lies 0.41 ± 0.05 V from that of the stack with no layer, for an unknown cause. So the zero of these shifts is unsure by about that much, and those from the blank were mostly more negative than the measured ones.", "left_out_of_the_mean_because": "the gap was under 0.2 eV", "r2SCAN": {"vacuum_step_hafnia_less_silica_eV": 0.606, "slab_gap_eV": 0.089, "highest_filled_state_shares": {"O": 0.95, "Si": 0.0, "Hf": 0.04, "Hg": 0.0}, "lowest_empty_state_shares": {"O": 0.71, "Si": 0.0, "Hf": 0.05, "Hg": 0.25}, "threshold_shift_V": -1.618, "largest_force_left_eV_per_angstrom": 0.259, "dopants": {"Hg": {"effective_coordination_number": 2.58, "oxygen_bond_angstrom": 2.114, "share_of_its_oxygens_on_Si": 0.26, "share_of_its_oxygens_on_Hf": 0.65}}, "Si_O_Si_bridges": 45, "oxygens_on_one_Si": 6, "O_O_bonds": 0}, "structure_from_the_learned_potentials": {"cell_angstrom": [10.5, 10.5, 30.0], "elements": "O O Si O O O O O O Si Si O Si Si Si O O O Si O O O Si O O O Si Si O O Si O O O Si O Si O O Si O O O O O Si O Si O Si Si O O Si Si Si O O O O O Si O O O O Si Si O O O O Hf O O Hf Hf O O Hf O O O Hf O O O O O O O O O Hf O O O Hf Hf O O Hf O Hf O O Hf O Hf O Hf O O O Hf O Hf Hf O O O O O Hf Hf O Hf Hf Hf Hf O O O O O O Hf O O O O Hf O O O Hg Hg O Hg O Hg Hg Hg O O Hg Hg Hg Hg Hg O O O Hg O O O O", "tags": "011110111000001011111011111000010110111000100010011000110110111011010101211221211111222112112222112221111222212121111222221121121111112211222222111111111111111111111111", "positions_angstrom": [[4.499, 5.243, 7.932], [3.148, 10.158, 12.462], [4.981, 3.6, 11.87], [7.293, 7.935, 13.054], [2.756, 7.71, 11.475], [5.368, 9.921, 7.762], [1.717, 6.548, 18.83], [9.477, 0.164, 9.909], [9.354, 5.87, 10.953], [0.792, 3.009, 8.583], [7.914, 2.068, 6.308], [8.447, 5.785, 8.442], [2.76, 0.124, 5.568], [0.438, 2.083, 5.798], [8.707, 6.782, 9.783], [2.792, 8.955, 5.155], [0.895, 4.346, 11.618], [9.733, 8.063, 9.65], [10.171, 5.245, 12.212], [7.374, 7.565, 10.397], [1.033, 9.547, 11.04], [0.823, 3.657, 5.413], [4.031, 8.122, 10.567], [5.821, 1.045, 9.729], [9.277, 9.117, 12.146], [7.913, 2.056, 10.869], [2.061, 9.007, 12.18], [3.788, 9.513, 7.956], [1.086, 4.467, 7.864], [6.609, 2.054, 5.303], [2.963, 7.455, 5.985], [4.711, 6.916, 9.764], [4.731, 3.863, 5.678], [5.638, 2.093, 12.051], [4.384, 5.374, 9.519], [4.02, 1.155, 5.15], [2.236, 3.958, 10.816], [0.401, 6.271, 13.227], [5.178, 8.444, 11.655], [8.201, 5.135, 6.985], [9.337, 1.757, 5.555], [6.716, 5.608, 6.416], [9.907, 2.809, 9.41], [8.079, 3.522, 7.012], [2.84, 0.066, 7.187], [6.01, 0.874, 8.178], [5.292, 4.33, 10.408], [5.057, 2.26, 5.836], [9.622, 5.495, 6.214], [9.444, 1.693, 10.503], [6.601, 1.175, 11.122], [3.342, 8.028, 7.462], [1.396, 0.926, 5.108], [5.08, 5.308, 6.403], [0.503, 7.463, 14.334], [6.764, 8.522, 11.579], [7.493, 1.018, 7.499], [10.203, 1.711, 11.901], [3.342, 3.379, 11.847], [1.676, 6.366, 6.002], [2.851, 5.201, 10.014], [8.548, 8.945, 13.632], [5.351, 4.488, 13.138], [4.261, 6.503, 5.605], [3.642, 9.353, 9.576], [9.028, 4.434, 13.041], [0.707, 5.04, 6.352], [9.983, 9.33, 10.682], [0.707, 1.94, 7.38], [1.939, 2.799, 9.706], [5.08, 1.998, 7.449], [6.972, 10.154, 11.566], [9.08, 4.723, 23.353], [5.642, 9.862, 21.26], [4.856, 5.659, 18.77], [3.828, 2.136, 24.459], [7.328, 2.137, 24.461], [1.2, 7.205, 15.733], [5.577, 6.085, 24.834], [3.962, 0.714, 17.589], [0.211, 3.936, 19.33], [9.928, 1.364, 15.578], [5.024, 9.602, 18.467], [8.726, 7.902, 18.465], [0.324, 8.859, 23.077], [9.081, 3.281, 24.883], [3.828, 8.858, 23.074], [2.828, 9.82, 16.319], [3.895, 7.512, 17.093], [3.832, 6.137, 22.875], [4.147, 1.138, 19.651], [10.045, 7.754, 20.205], [7.322, 8.857, 23.076], [9.072, 9.971, 23.36], [7.326, 6.139, 22.875], [9.073, 0.837, 24.833], [2.386, 1.966, 17.398], [0.307, 5.814, 20.189], [5.576, 9.975, 23.363], [7.332, 3.608, 23.067], [2.077, 3.278, 24.877], [8.229, 4.484, 17.334], [7.02, 1.837, 20.166], [5.468, 7.631, 18.348], [1.959, 5.239, 21.238], [0.328, 6.139, 22.874], [5.58, 4.725, 23.352], [5.577, 0.84, 24.84], [0.325, 7.382, 24.463], [2.332, 9.543, 18.86], [3.826, 7.383, 24.463], [2.022, 9.782, 21.275], [9.072, 8.527, 24.888], [5.603, 4.917, 21.213], [0.468, 9.654, 19.993], [7.131, 7.594, 19.896], [7.403, 5.724, 20.585], [0.326, 2.135, 24.457], [2.076, 6.083, 24.83], [3.83, 3.607, 23.065], [2.076, 0.836, 24.83], [0.324, 0.888, 22.874], [9.098, 4.983, 21.24], [5.428, 3.026, 19.507], [7.323, 7.382, 24.464], [10.491, 8.852, 17.934], [1.95, 8.047, 17.448], [2.076, 9.97, 23.358], [7.353, 10.419, 20.451], [3.827, 9.704, 20.36], [9.955, 4.557, 16.329], [9.138, 10.067, 21.167], [0.35, 1.108, 19.636], [7.06, 4.32, 19.134], [3.834, 0.888, 22.876], [2.076, 8.526, 24.886], [3.772, 5.741, 20.567], [8.192, 2.544, 17.387], [7.324, 0.888, 22.877], [0.328, 3.608, 23.063], [5.573, 8.53, 24.892], [2.08, 4.722, 23.352], [9.076, 6.085, 24.832], [5.579, 3.283, 24.878], [1.312, 8.653, 13.559], [1.432, 1.629, 12.851], [0.932, 3.384, 17.082], [7.006, 4.551, 15.666], [9.482, 2.921, 14.362], [9.017, 5.907, 18.733], [3.261, 3.583, 15.093], [8.157, 0.263, 16.572], [9.092, 2.56, 19.764], [3.604, 3.705, 20.016], [5.12, 2.477, 17.691], [6.199, 2.618, 15.606], [4.316, 10.439, 14.148], [1.152, 0.34, 15.841], [7.036, 5.708, 13.777], [3.844, 5.311, 16.808], [7.966, 9.891, 18.594], [2.811, 1.777, 14.253], [7.948, 10.181, 14.408], [1.955, 2.411, 20.021], [5.286, 0.732, 15.8], [9.474, 8.003, 14.568], [4.202, 7.697, 20.176], [7.168, 7.358, 17.262]]}, "structure_after_r2SCAN": {"cell_angstrom": [10.5, 10.5, 30.0], "elements": "O O Si O O O O O O Si Si O Si Si Si O O O Si O O O Si O O O Si Si O O Si O O O Si O Si O O Si O O O O O Si O Si O Si Si O O Si Si Si O O O O O Si O O O O Si Si O O O O Hf O O Hf Hf O O Hf O O O Hf O O O O O O O O O Hf O O O Hf Hf O O Hf O Hf O O Hf O Hf O Hf O O O Hf O Hf Hf O O O O O Hf Hf O Hf Hf Hf Hf O O O O O O Hf O O O O Hf O O O Hg Hg O Hg O Hg Hg Hg O O Hg Hg Hg Hg Hg O O O Hg O O O O", "tags": "011110111000001011111011111000010110111000100010011000110110111011010101211221211111222112112222112221111222212121111222221121121111112211222222111111111111111111111111", "positions_angstrom": [[4.499, 5.243, 7.932], [3.125, 10.186, 12.381], [5.028, 3.6, 11.794], [7.334, 7.951, 13.01], [2.797, 7.7, 11.472], [5.368, 9.921, 7.762], [2.124, 6.842, 18.944], [9.487, 0.168, 9.852], [9.422, 5.934, 10.946], [0.792, 3.009, 8.583], [7.914, 2.068, 6.308], [8.447, 5.785, 8.442], [2.76, 0.124, 5.568], [0.438, 2.083, 5.798], [8.732, 6.791, 9.756], [2.792, 8.955, 5.155], [0.926, 4.327, 11.571], [9.732, 8.074, 9.552], [10.218, 5.231, 12.181], [7.397, 7.566, 10.375], [1.062, 9.502, 10.942], [0.823, 3.657, 5.413], [4.062, 8.124, 10.562], [5.848, 1.054, 9.728], [9.318, 9.072, 12.058], [7.957, 2.056, 10.881], [2.067, 9.009, 12.118], [3.788, 9.513, 7.956], [1.086, 4.467, 7.864], [6.609, 2.054, 5.303], [2.963, 7.455, 5.985], [4.756, 6.916, 9.772], [4.731, 3.863, 5.678], [5.671, 2.097, 12.037], [4.405, 5.381, 9.509], [4.02, 1.155, 5.15], [2.273, 3.952, 10.779], [0.469, 6.206, 13.238], [5.21, 8.467, 11.642], [8.201, 5.135, 6.985], [9.337, 1.757, 5.555], [6.716, 5.608, 6.416], [9.922, 2.816, 9.422], [8.079, 3.522, 7.012], [2.84, 0.066, 7.187], [6.01, 0.874, 8.178], [5.331, 4.298, 10.322], [5.057, 2.26, 5.836], [9.622, 5.495, 6.214], [9.478, 1.676, 10.499], [6.639, 1.182, 11.112], [3.342, 8.028, 7.462], [1.396, 0.926, 5.108], [5.08, 5.308, 6.403], [0.574, 7.434, 14.308], [6.794, 8.539, 11.542], [7.493, 1.018, 7.499], [10.268, 1.616, 11.874], [3.394, 3.378, 11.794], [1.676, 6.366, 6.002], [2.874, 5.216, 10.002], [8.631, 8.907, 13.546], [5.425, 4.546, 13.004], [4.261, 6.503, 5.605], [3.657, 9.349, 9.572], [9.05, 4.38, 12.92], [0.707, 5.04, 6.352], [10.011, 9.323, 10.59], [0.707, 1.94, 7.38], [1.973, 2.795, 9.67], [5.08, 1.998, 7.449], [7.017, 10.164, 11.547], [9.241, 4.759, 23.075], [5.845, 10.083, 20.975], [5.064, 5.865, 18.517], [3.99, 2.173, 24.181], [7.49, 2.174, 24.183], [1.306, 7.289, 15.716], [5.739, 6.122, 24.556], [3.974, 0.835, 17.363], [0.739, 4.034, 19.187], [9.874, 1.392, 15.559], [5.181, 9.894, 18.331], [8.965, 8.03, 18.397], [0.486, 8.896, 22.799], [9.242, 3.317, 24.605], [3.989, 8.895, 22.796], [2.852, 9.931, 16.076], [4.118, 7.768, 16.936], [3.993, 6.174, 22.597], [3.903, 1.427, 19.5], [10.226, 7.905, 20.137], [7.484, 8.894, 22.798], [9.234, 10.008, 23.082], [7.487, 6.175, 22.597], [9.235, 0.874, 24.555], [2.459, 2.135, 17.116], [0.486, 5.991, 20.166], [5.737, 10.012, 23.085], [7.494, 3.645, 22.789], [2.238, 3.315, 24.599], [8.49, 4.879, 17.05], [7.056, 2.241, 19.911], [5.705, 7.88, 18.228], [2.16, 5.231, 21.011], [0.49, 6.176, 22.596], [5.742, 4.762, 23.074], [5.738, 0.877, 24.562], [0.486, 7.418, 24.185], [2.569, 9.824, 18.606], [3.988, 7.42, 24.185], [2.182, 9.724, 21.026], [9.234, 8.563, 24.61], [5.716, 4.976, 20.902], [0.598, 9.841, 19.866], [7.346, 7.684, 19.719], [7.507, 5.886, 20.502], [0.488, 2.172, 24.179], [2.237, 6.12, 24.552], [3.992, 3.644, 22.787], [2.238, 0.873, 24.552], [0.486, 0.925, 22.596], [9.258, 5.04, 20.912], [5.71, 3.56, 19.095], [7.484, 7.419, 24.186], [10.698, 9.052, 17.887], [2.162, 8.23, 17.352], [2.237, 10.007, 23.08], [7.491, 10.883, 20.323], [3.994, 9.906, 20.196], [10.145, 4.774, 15.918], [9.311, 10.296, 20.864], [0.702, 1.386, 19.599], [7.322, 4.758, 18.81], [3.995, 0.925, 22.598], [2.237, 8.562, 24.608], [3.812, 6.021, 20.218], [8.464, 2.969, 17.3], [7.485, 0.925, 22.599], [0.49, 3.645, 22.785], [5.735, 8.566, 24.614], [2.241, 4.759, 23.074], [9.238, 6.122, 24.554], [5.74, 3.319, 24.6], [1.311, 8.636, 13.486], [1.481, 1.697, 12.854], [1.076, 3.556, 16.636], [7.117, 4.647, 15.505], [9.452, 2.875, 14.264], [9.594, 6.114, 18.391], [3.501, 3.746, 14.858], [8.091, -0.016, 16.392], [9.378, 2.639, 19.234], [3.701, 4.065, 19.344], [5.259, 2.514, 17.521], [6.348, 2.682, 15.477], [4.355, 10.515, 13.997], [1.098, 0.38, 15.694], [7.117, 5.752, 13.627], [4.134, 5.699, 16.315], [8.109, 10.103, 18.455], [2.895, 1.897, 14.209], [8.068, 10.177, 14.309], [2.25, 2.703, 19.6], [5.365, 0.8, 15.621], [9.525, 7.955, 14.5], [4.486, 7.925, 19.986], [7.431, 7.509, 17.133]]}, "run_times": ["melt and quench of 2 cells with the learned potential PET-MAD, 64 runs (168 atoms): 2,185 to 7,542 s each on 4 vCPUs (AMD EPYC, Intel Xeon).", "r²SCAN relaxation, 117 runs (168 atoms): 182 to 1,627 s each on 16 vCPUs (AMD EPYC, Intel Xeon).", "HSE06 single point, 3 runs (168 atoms): 560 to 1,955 s each on 16 vCPUs (AMD EPYC, Intel Xeon)."]}